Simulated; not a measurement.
{"material": "amorphous Si₇₇N₁₈B₅ at 2.387 g/cm³", "nominal_atomic_percent": {"B": 5.0, "N": 18.0, "Si": 77.0}, "how_its_cells_were_made": "Learned potentials (NEPs) cooled 6 melts of about 100 atoms (starting temperature 2900 to 3400 K) at 6.4 to 7.5 K/ps, at the stated density. Of several coolings of each, the amorphous one of lowest energy was annealed by the learned potential PET-MAD. The amorphous ones were 6 from NEP89. VASP, in r²SCAN+rVV10 without spin, then relaxed each glass's atoms at 0 K. Springs hindered gas molecules from forming while it was hot. The density is an input. So fast a quench leaves far more dangling bonds than a real film has, and the composition may really crystallise or unmix.", "cell": "Number 5 of 6. One cell's values scatter about the glass's.", "atoms_in_the_cell": {"B": 5, "N": 17, "Si": 75}, "structure": {"method": "A learned potential's quench, last relaxed in r²SCAN+rVV10 by our DFT code.", "cubic_cell_side_angstrom": 11.861, "positions_angstrom": {"B": [[3.68, 2.52, 9.79], [8.99, 8.57, 4.66], [3.34, 2.12, 8.05], [7.7, 7.37, 7.38], [1.61, 7.01, 9.52]], "N": [[6.05, 9.97, 7.05], [7.16, 10.63, 9.46], [0.88, 9.19, 6.27], [0.91, 7.45, 8.36], [9.75, 11.73, 9.92], [0.18, 8.64, 3.53], [0.36, 6.65, 5.53], [10.07, 8.64, 5.66], [8.93, 10.88, 6.61], [10.61, 8.72, 0.95], [6.81, 11.85, 4.98], [7.66, 9.14, 4.88], [9.17, 9.13, 10.54], [8.43, 8.47, 7.97], [9.37, 8.08, 3.33], [10.89, 9.66, 8.32], [3.91, 4.81, 0.27]], "Si": [[10.12, 0.23, 6.06], [0.91, 2.15, 3.34], [7.3, 1.84, 8.06], [6.55, 7.13, 10.39], [7.34, 10.49, 5.95], [11.17, 3.13, 6.25], [4.4, 4.31, 10.47], [10.46, 10.1, 9.97], [0.65, 9.15, 7.99], [9.64, 9.4, 7.17], [8.41, 4.17, 11.29], [11.21, 5.35, 2.68], [5.65, 10.8, 8.57], [11.81, 5.89, 0.44], [1.42, 3.51, 5.14], [4.02, 7.45, 5.99], [3.01, 5.52, 6.97], [7.06, 4.15, 7.49], [6.39, 9.08, 3.62], [8.63, 5.69, 6.71], [2.99, 6.49, 2.92], [11.71, 8.26, 5.22], [5.08, 1.28, 8.58], [0.97, 0.35, 10.74], [0.03, 9.37, 11.79], [5.84, 7.19, 0.77], [10.6, 9.08, 2.62], [6.73, 6.01, 2.75], [4.24, 10.88, 0.16], [3.24, 5.87, 9.21], [4.61, 7.74, 9.3], [9.32, 2.12, 4.97], [7.14, 9.02, 1.39], [1.04, 5.62, 4.28], [0.61, 11.33, 1.0], [6.61, 4.85, 9.79], [9.46, 1.72, 2.58], [0.11, 0.15, 4.41], [2.12, 0.61, 7.49], [11.67, 1.19, 7.48], [10.59, 4.81, 7.82], [5.66, 3.36, 5.41], [6.34, 11.18, 1.23], [3.64, 0.34, 3.38], [10.7, 11.46, 2.54], [8.06, 0.23, 9.79], [5.83, 11.38, 3.58], [9.41, 6.08, 0.33], [6.93, 1.1, 11.74], [2.8, 2.08, 1.91], [2.63, 10.62, 1.9], [2.21, 2.2, 11.32], [5.77, 8.19, 7.26], [7.69, 2.74, 1.31], [10.9, 1.18, 9.67], [9.09, 6.43, 2.75], [2.49, 9.25, 5.49], [3.96, 4.13, 1.89], [6.07, 3.81, 2.94], [1.98, 10.74, 9.11], [4.69, 1.18, 11.06], [1.92, 8.73, 3.24], [11.2, 3.11, 1.92], [3.44, 3.32, 6.41], [2.33, 11.6, 5.25], [5.02, 7.17, 3.92], [7.11, 1.57, 5.72], [10.35, 3.46, 9.99], [3.52, 6.54, 0.6], [7.81, 8.99, 9.53], [0.72, 6.11, 7.18], [9.09, 8.34, 0.2], [1.48, 7.49, 11.43], [0.23, 3.67, 11.61], [3.99, 9.85, 9.91]]}}, "density": {"method": "It's an input.", "g_per_cm3": 2.39}, "pressure": {"method": "The static pressure at that density, in r²SCAN+rVV10 by our DFT code.", "known_error": "It was within 1.5 GPa of VASP's in 19 films. It depends on the quench, and isn't a prediction of a deposited film's stress.", "gpa": -1.5}, "thermal_conductivity": {"method": "Calculated by the harmonic theory of Allen and Feldman, in r²SCAN+rVV10 without spin, by our plane-wave PAW DFT code. That relaxed the cell's atoms again at its volume, to 0.003 eV/Å, and found its force constants by perturbation theory, at 500 eV and the k-point (¼, ¼, ¼). They were interpolated to 4×4×4 wavevectors. The long-ranged forces of the Born charges are left out in this cell, where the filled and empty levels at that k-point, which may be a defect's, lie within 0.5 eV, and the levels there are smeared by 0.05 eV. A mode's diffusivity sums its couplings to the others by the heat flux, and we gave that sum's delta function a Gaussian's standard deviation of 1.3 meV, which is four spacings of the lower half of the modes. The modes have Bose–Einstein statistics, and the structure is frozen at every temperature. Anharmonicity, the long free paths of sound waves, any electrons' heat and a film's interfaces are left out.", "known_error": "It failed its check, and can read far too low. For 17 films of silicon nitride, silicon and carbon at room temperature, it gave a median 0.7 of the measured value, and 0.4 to 1.0 for eight in ten. It told them apart no better than one constant does. Hydrogenated silicon came out at a third of the measured value, and a bulk diamond-like carbon at under a tenth. Three carbon films read 0.8 to 1.5 at room temperature, and 0.4 to 0.9 at 100 K.", "cautions": ["Some of these results are doubtful; see the notes after them."], "at_300_k_w_per_m_k": 0.761, "along_x_y_and_z_at_300_k_w_per_m_k": [0.778, 0.682, 0.824], "by_temperature_w_per_m_k": {"100 K": 0.433, "150 K": 0.585, "200 K": 0.674, "250 K": 0.728, "300 K": 0.761, "400 K": 0.799, "500 K": 0.819, "600 K": 0.83}, "notes_on_the_results": {"cautions": ["In this cell, halving or doubling the Gaussian changes the value at 300 K by 11%.", "In this cell, halving or doubling the Gaussian changes the value at 100 K by 19%."]}}, "run_times": ["r²SCAN+rVV10 relaxation, perturbation theory and Allen–Feldman sums in our DFT code (97 atoms): 643 s on 16 vCPUs (Intel Xeon)."]}